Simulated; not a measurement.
{"formula": "YReB4", "space_group": "Pbam", "property": "Bader charges", "method": {"name": "r²SCAN, with Bader's analysis of the density", "program": "our DFT code", "known_error": "In our tests on over 100 crystals, our DFT code's and VASP's mean charges of an element differed by 0.01 e in the median, and by about 0.3 e at most, in perchlorates, where our DFT code's match a calculation with all the electrons."}, "notes": ["Sites are numbered by element in the order of the structure's list, and are given only where an element's atoms differ by 0.05 e or more.", "A Bader charge is not an oxidation state: in a salt it's usually smaller, and in an alloy it also counts how the atoms share the space.", "Our own script averages the atoms' charges, and gives any maximum of the density on a bond between two like atoms of a non-metal or metalloid to those atoms.", "Electrons between the atoms, as in an electride, count as an atom's unless the density has a maximum there.", "The values leave out spin–orbit coupling."], "structure": {"cell": {"a": 5.966, "b": 11.538, "c": 3.609}, "sites": [["Y", "4g", 0.126, 0.1503, 0], ["Re", "4g", 0.1323, 0.4132, 0], ["B", "4h", 0.023, 0.6918, 0.5], ["B", "4h", 0.1137, 0.5472, 0.5], ["B", "4h", 0.1373, 0.9687, 0.5], ["B", "4h", 0.2134, 0.8156, 0.5]], "relaxed_in": "r²SCAN", "starting_structure": "a calculated one from the Materials Project"}, "values": {"mean_charges_e": {"Y": 1.77, "Re": 0.32, "B": -0.52}, "charges_of_unlike_sites_e": {"B1": -0.52, "B2": -0.54, "B3": -0.48, "B4": -0.56}, "mean_basin_volumes_Å3": {"Y": 12.6, "Re": 14.8, "B": 8.7}}, "ground_state": {"method": "r²SCAN", "program": "our DFT code", "energy_above_hull_meV_per_atom": 0, "magnetic_order": "none"}, "run_times": {"this_property": ["Our DFT code, r²SCAN single point with Bader charges (24 atoms, 360 k-points): 23 s on 16 vCPUs (AMD EPYC)."]}}